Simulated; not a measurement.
{"formula": "Li4ScSbO6", "space_group": "C2", "property": "band gap", "method": {"name": "HSE06, without phonons or spin–orbit coupling, but for the values that name the coupling", "program": "dft", "known_error": "In our tests on crystals other than halides to which it gave 4 to 6 eV, HSE06 missed 14 measured band gaps by 0.4 eV on average, nearly always too narrow, and 28 edges of absorption by as much, either way."}, "notes": ["The change that spin–orbit coupling makes to the gap is from HSE06 made self-consistent with it.", "Coordinates of k are in the reciprocal axes of the conventional cell."], "values": {"band_gap_eV": 5.56, "gap_type": "indirect", "valence_top_at": "zone-boundary point k = (0, 1, 0)", "conduction_bottom_at": "Γ", "least_direct_gap_eV": 5.73, "least_direct_gap_at": "Γ", "band_gap_with_spin_orbit_eV": 5.56, "least_direct_gap_with_spin_orbit_eV": 5.73}, "structure": {"cell": {"a": 5.264, "b": 9.088, "c": 5.191, "beta": 110.01}, "sites": [["Li", "2a", 0, 0, 0], ["Li", "2a", 0, 0.3165, 0], ["Li", "2a", 0, 0.6467, 0], ["Li", "2b", 0, 0.1562, 0.5], ["Sc", "2b", 0, 0.8233, 0.5], ["Sb", "2b", 0, 0.4889, 0.5], ["O", "4c", 0.2255, 0.6484, 0.7364], ["O", "4c", 0.2349, 0.4849, 0.2705], ["O", "4c", 0.2422, 0.3361, 0.7334]], "relaxed_in": "r²SCAN", "starting_structure": "a calculated one from the Open Quantum Materials Database"}, "ground_state": {"method": "r²SCAN", "program": "dft", "energy_above_hull_meV_per_atom": 8, "band_gap_eV": 4.49, "band_gap_with_spin_orbit_eV": 4.5, "magnetic_order": "none"}, "run_times": {"this_property": ["HSE06 single point with band energies (12 atoms, 40 k-points, bands at 2 k-points): 8 s on 16 vCPUs (AMD EPYC).", "HSE06 single point (12 atoms, 36 k-points): 13 s on 16 vCPUs (Intel Xeon).", "HSE06+SOC single point (12 atoms, 36 k-points): 68 s on 16 vCPUs (Intel Xeon).", "Together these used 24 vCPU-minutes."]}}